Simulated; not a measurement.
{"formula": "TiPd2Au6", "space_group": "C2/m", "property": "Mössbauer parameters", "of": {"nucleus": "197Au"}, "method": {"name": "r²SCAN", "program": "dft", "known_error": "Those of linear gold(I) were 11 to 38% too small, and those of square-planar gold(III) up to 1.9 mm/s off, most of all where the measured one is near zero."}, "notes": ["Spin–orbit coupling is left out, which can move the gradients at and beside Au. In our tests it moved some heavy elements' by next to nothing, and Bi's in Bi₂Se₃ by over half.", "Where the asymmetry is near 1, the signs and Vzz's axis say little."], "values": {"sites": {"Au1": {"isomer_shift_mm_per_s": null, "quadrupole_splitting_mm_per_s": 0.55, "Vzz_1e21_V_per_m2": 5.12, "asymmetry": 0.28, "Vzz_axis": "along its bonds to Au and Ti"}, "Au2": {"isomer_shift_mm_per_s": null, "quadrupole_splitting_mm_per_s": 0.49, "Vzz_1e21_V_per_m2": 4.09, "asymmetry": 0.9, "Vzz_axis": "along its bonds to Pd and Ti"}, "Au3": {"isomer_shift_mm_per_s": null, "quadrupole_splitting_mm_per_s": -1.45, "Vzz_1e21_V_per_m2": -13.4, "asymmetry": 0.38, "Vzz_axis": "at 45° to its shortest bond (to Pd)"}}}, "structure": {"cell": {"a": 12.395, "b": 3.923, "c": 6.504, "beta": 108.63}, "sites": [["Ti", "2a", 0, 0, 0], ["Pd", "4i", 0.4496, 0, 0.6818], ["Au", "4i", 0.1084, 0, 0.6711], ["Au", "4i", 0.219, 0, 0.334], ["Au", "4i", 0.3387, 0, 0.9941]], "relaxed_in": "r²SCAN", "starting_structure": "a calculated one from the Alexandria database"}, "ground_state": {"method": "r²SCAN", "program": "dft", "energy_above_hull_meV_per_atom": 9, "magnetic_order": "none"}, "notes_on_the_results": {"notes": ["The parameters are for atoms at rest. Velocities are for the γ ray of 77.3 keV. The splitting has the sign of eQVzz, for the ground level's tabulated quadrupole moment Q of +547 mb (Stone, IAEA, INDC(NDS)-0833, 2021). A site's number counts its element's sites in the structure's order.", "At Au1 the isomer shift comes out as +0.58 mm/s.", "At Au2 the isomer shift comes out as +0.58 mm/s.", "At Au3 the isomer shift comes out as +1.53 mm/s.", "By Löwdin's projections in the DFT code, Au1's d orbitals hold 9.73 electrons, and dxy + dx²−y² − (dxz + dyz)/2 − dz² is +0.04, with z along the axis of Vzz; Au2's d orbitals hold 9.72 electrons, and dxy + dx²−y² − (dxz + dyz)/2 − dz² is +0.04, with z along the axis of Vzz; Au3's d orbitals hold 9.70 electrons, and dxy + dx²−y² − (dxz + dyz)/2 − dz² is −0.03, with z along the axis of Vzz. These counts move charge from anions to cations, so they compare only between sites with like neighbours, and to about 0.03 electron. A positive imbalance makes Vzz more positive, but uneven p orbitals, which aren't counted, often outweigh it.", "The isomer shift is against a source in Pt, from the density at the nucleus by a straight line that is fitted to the measured shifts of 12 sites. It misses those by nearly a fifth of their range, so the shift isn't given as a value."]}, "run_times": {"this_property": ["r²SCAN single point with electric field gradients (9 atoms, 3,087 k-points): 41 s on 16 vCPUs (Intel Xeon).", "r²SCAN single point with electric field gradients on a coarser k-mesh as a check (9 atoms, 1,280 k-points): 2.5 min on 4 vCPUs (Intel Xeon).", "r²SCAN single point (9 atoms, 640 k-points): 21 s on 16 vCPUs (AMD EPYC).", "Together these used 27 vCPU-minutes."]}}